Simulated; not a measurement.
{"material": "amorphous Hf₀.₉Sr₀.₁O₁.₆₃N₀.₁₈ on 4H-SiC", "family": "amorphous insulators on GaN and silicon carbide", "design": {"channel": "4H-SiC", "host": "Hf", "guest": "Sr", "share": 0.1, "nitrogen": 0.1}, "what": "one periodic stack of amorphous Hf₀.₉Sr₀.₁O₁.₆₃N₀.₁₈ and 4H-SiC(0001), with two interfaces", "formula": "Hf31Sr3C120H24N8O65Si120", "method": "Quenched from the melt with the learned potential PET-MAD, and partly relaxed in r²SCAN with the channel's inner planes held. The barriers use this stack's line-up, HSE06 edges for the channel, and dielectric-dependent PBE0 edges for the vibrating glass. The channel is two mirrored halves, whose backs are capped with hydrogen and face each other across a gap.", "check_against_measurements": {"summary": "Barriers for holes were compared with 18 photoemission values from three groups, mostly of simple oxides on GaN. A change of insulator within one group's values was 0.63 eV off, against 1.03 eV for predicting no change, but among the metal oxides alone it was hardly better than predicting no change. Barriers for electrons failed the same check (1.6 eV off, no better than no change), and oxynitrides, the interface's own dipole and the other properties are unchecked.", "properties": {"barrier for holes": {"bar": "missed, with an error in a change of 0.63 eV, where 0.5 was allowed and predicting no change gives 1.03", "least_change_taken_as_resolved": "0.65 eV"}}, "failed": {"barrier for electrons": "an error in a change of 1.63 eV, against a bar of 0.50 and 1.60 for predicting no change"}}, "known_limit": "Against 12 measured cases on GaN and SiC, ten of this method's conduction edges were within about 0.8 eV, as often high as low. MgO's was about 3 eV too low, and that of an oxide of Al and Ti 1.5 eV too high. So a change in the barrier for electrons between insulators was no better than predicting none.", "caveats": ["By our own rule, a cell is partly crystallised if its cations' strongest Bragg peak is over half a perfect crystal's. Glassy ones have 0.15 to 0.4 of it, and some lie between.", "The hybrid's gaps of these glasses can miss those of real films by about 2 eV either way. Silica's is 9.9 eV against a measured 8.9 (Afanas'ev and Stesmans, 2000), and MgO's barriers on GaN are 2.3 eV for holes and 0.1 for electrons, against a measured 1.2 and 2.8 (Supardan and colleagues, 2019)."], "against_photoemission": "This very pair wasn't compared. In the check's HfO₂ on 4H-SiC, the insulator's conduction edge over the channel's valence edge is 0.23 eV above one group's measured value, and the barrier for holes is 0.57 eV above one group's measured value. Nitrogen moves the valence edge, and this design may miss by another amount.", "quench_ps": 13.8, "partly_crystallised": false, "strongest_bragg_peak_of_the_cations": 0.252, "barriers_ev": {"electrons": 0.705, "holes": 1.445}, "r2scan_gap_at_one_k_point_ev": 2.588, "largest_force_left_ev_angstrom": 0.043, "structure_from_learned_potential": {"lattice_angstrom": [[9.228, 5.328, 0.0], [-9.228, 5.328, 0.0], [0.0, 0.0, 43.918]], "sites_fractional": [["Si", 0.002, 0.4997, 0.6238], ["Si", 0.1661, 0.8338, 0.6247], ["Si", 0.996, 0.9972, 0.624], ["Si", 0.1653, 0.333, 0.6223], ["Si", 0.3327, 0.6683, 0.6249], ["Si", 0.3318, 0.1653, 0.6227], ["Si", 0.4978, 0.5003, 0.624], ["Si", 0.6621, 0.8347, 0.6247], ["Si", 0.4984, 0.0004, 0.6239], ["Si", 0.6647, 0.3354, 0.6255], ["Si", 0.8313, 0.6639, 0.6222], ["Si", 0.8301, 0.1682, 0.6225], ["C", 0.1665, 0.6679, 0.6103], ["C", 0.3309, 0.9988, 0.6095], ["C", 0.164, 0.165, 0.6097], ["C", 0.3314, 0.5012, 0.6098], ["C", 0.4975, 0.833, 0.6096], ["C", 0.4985, 0.3334, 0.6097], ["C", 0.665, 0.6684, 0.6099], ["C", 0.8302, 0.9999, 0.6101], ["C", 0.6644, 0.1689, 0.6097], ["C", 0.8335, 0.4977, 0.6098], ["C", 0.9995, 0.8325, 0.6097], ["C", 0.9989, 0.3329, 0.6091], ["Si", 0.1668, 0.6672, 0.5669], ["Si", 0.3328, 0.9995, 0.5666], ["Si", 0.1662, 0.1662, 0.5665], ["Si", 0.3332, 0.5006, 0.5667], ["Si", 0.4994, 0.833, 0.5668], ["Si", 0.5, 0.3334, 0.5668], ["Si", 0.6661, 0.6672, 0.5668], ["Si", 0.8324, 0.9996, 0.5668], ["Si", 0.666, 0.1673, 0.5667], ["Si", 0.8333, 0.4991, 0.5667], ["Si", 0.0003, 0.8332, 0.5666], ["Si", 0.9997, 0.3334, 0.5662], ["C", 0.1667, 0.5, 0.5524], ["C", 0.3333, 0.8333, 0.5524], ["C", 0.1667, 1.0, 0.5524], ["C", 0.3333, 0.3333, 0.5524], ["C", 0.5, 0.6667, 0.5524], ["C", 0.5, 0.1667, 0.5524], ["C", 0.6667, 0.5, 0.5524], ["C", 0.8333, 0.8333, 0.5524], ["C", 0.6667, 1.0, 0.5524], ["C", 0.8333, 0.3333, 0.5524], ["C", 0.0, 0.6667, 0.5524], ["C", 0.0, 0.1667, 0.5524], ["Si", 0.1667, 0.5, 0.5093], ["Si", 0.3333, 0.8333, 0.5093], ["Si", 0.1667, 1.0, 0.5093], ["Si", 0.3333, 0.3333, 0.5093], ["Si", 0.5, 0.6667, 0.5093], ["Si", 0.5, 0.1667, 0.5093], ["Si", 0.6667, 0.5, 0.5093], ["Si", 0.8333, 0.8333, 0.5093], ["Si", 0.6667, 1.0, 0.5093], ["Si", 0.8333, 0.3333, 0.5093], ["Si", 0.0, 0.6667, 0.5093], ["Si", 0.0, 0.1667, 0.5093], ["C", 0.1667, 0.6667, 0.495], ["C", 0.3333, 0.0, 0.495], ["C", 0.1667, 0.1667, 0.495], ["C", 0.3333, 0.5, 0.495], ["C", 0.5, 0.8333, 0.495], ["C", 0.5, 0.3333, 0.495], ["C", 0.6667, 0.6667, 0.495], ["C", 0.8333, 0.0, 0.495], ["C", 0.6667, 0.1667, 0.495], ["C", 0.8333, 0.5, 0.495], ["C", 0.0, 0.8333, 0.495], ["C", 0.0, 0.3333, 0.495], ["Si", 0.1667, 0.6667, 0.452], ["Si", 0.3333, 0.0, 0.452], ["Si", 0.1667, 0.1667, 0.452], ["Si", 0.3333, 0.5, 0.452], ["Si", 0.5, 0.8333, 0.452], ["Si", 0.5, 0.3333, 0.452], ["Si", 0.6667, 0.6667, 0.452], ["Si", 0.8333, 0.0, 0.452], ["Si", 0.6667, 0.1667, 0.452], ["Si", 0.8333, 0.5, 0.452], ["Si", 0.0, 0.8333, 0.452], ["Si", 0.0, 0.3333, 0.452], ["C", 1.0, 0.5, 0.4378], ["C", 0.1667, 0.8333, 0.4378], ["C", 0.0, 0.0, 0.4378], ["C", 0.1667, 0.3333, 0.4378], ["C", 0.3333, 0.6667, 0.4378], ["C", 0.3333, 0.1667, 0.4378], ["C", 0.5, 0.5, 0.4378], ["C", 0.6667, 0.8333, 0.4378], ["C", 0.5, 1.0, 0.4378], ["C", 0.6667, 0.3333, 0.4378], ["C", 0.8333, 0.6667, 0.4378], ["C", 0.8333, 0.1667, 0.4378], ["Si", 1.0, 0.5, 0.3947], ["Si", 0.1667, 0.8333, 0.3947], ["Si", 0.0, 0.0, 0.3947], ["Si", 0.1667, 0.3333, 0.3947], ["Si", 0.3333, 0.6667, 0.3947], ["Si", 0.3333, 0.1667, 0.3947], ["Si", 0.5, 0.5, 0.3947], ["Si", 0.6667, 0.8333, 0.3947], ["Si", 0.5, 1.0, 0.3947], ["Si", 0.6667, 0.3333, 0.3947], ["Si", 0.8333, 0.6667, 0.3947], ["Si", 0.8333, 0.1667, 0.3947], ["C", 0.1667, 0.6667, 0.3803], ["C", 0.3333, 0.0, 0.3803], ["C", 0.1667, 0.1667, 0.3803], ["C", 0.3333, 0.5, 0.3803], ["C", 0.5, 0.8333, 0.3803], ["C", 0.5, 0.3333, 0.3803], ["C", 0.6667, 0.6667, 0.3803], ["C", 0.8333, 0.0, 0.3803], ["C", 0.6667, 0.1667, 0.3803], ["C", 0.8333, 0.5, 0.3803], ["C", 0.0, 0.8333, 0.3803], ["C", 0.0, 0.3333, 0.3803], ["H", 0.1667, 0.6667, 0.3559], ["H", 0.3333, 0.0, 0.3559], ["H", 0.1667, 0.1667, 0.3559], ["H", 0.3333, 0.5, 0.3559], ["H", 0.5, 0.8333, 0.3559], ["H", 0.5, 0.3333, 0.3559], ["H", 0.6667, 0.6667, 0.3559], ["H", 0.8333, 0.0, 0.3559], ["H", 0.6667, 0.1667, 0.3559], ["H", 0.8333, 0.5, 0.3559], ["H", 0.0, 0.8333, 0.3559], ["H", 0.0, 0.3333, 0.3559], ["Si", 0.999, 0.5049, 0.9987], ["Si", 0.1727, 0.836, 0.9991], ["Si", 0.9992, 0.0045, 0.0004], ["Si", 0.1643, 0.3354, 0.9999], ["Si", 0.3311, 0.6659, 0.0026], ["Si", 0.336, 0.1725, 0.9987], ["Si", 0.4973, 0.5039, 0.9996], ["Si", 0.6653, 0.8365, 0.9991], ["Si", 0.5024, 0.0066, 0.9989], ["Si", 0.6675, 0.3401, 0.0006], ["Si", 0.8346, 0.6705, 0.9986], ["Si", 0.8327, 0.1714, 0.0007], ["C", 0.1655, 0.6684, 0.0146], ["C", 0.3349, 0.0051, 0.0136], ["C", 0.1677, 0.1698, 0.0136], ["C", 0.3318, 0.5001, 0.0151], ["C", 0.4994, 0.8364, 0.014], ["C", 0.5003, 0.3383, 0.0138], ["C", 0.6664, 0.6698, 0.013], ["C", 0.8319, 0.0031, 0.0143], ["C", 0.6671, 0.1722, 0.0142], ["C", 0.8336, 0.5043, 0.0142], ["C", 0.0031, 0.8372, 0.0127], ["C", 0.9992, 0.3374, 0.0137], ["Si", 0.166, 0.6669, 0.0575], ["Si", 0.3335, 0.0009, 0.0569], ["Si", 0.1671, 0.1671, 0.057], ["Si", 0.3332, 0.4997, 0.0577], ["Si", 0.5002, 0.8342, 0.0572], ["Si", 0.5, 0.3341, 0.0572], ["Si", 0.6666, 0.6671, 0.0567], ["Si", 0.8329, 0.0004, 0.0574], ["Si", 0.6666, 0.1676, 0.0573], ["Si", 0.8334, 0.5007, 0.0572], ["Si", 0.0008, 0.8339, 0.0567], ["Si", 0.9998, 0.3342, 0.0571], ["C", 0.1667, 0.5, 0.0715], ["C", 0.3333, 0.8333, 0.0715], ["C", 0.1667, 1.0, 0.0715], ["C", 0.3333, 0.3333, 0.0715], ["C", 0.5, 0.6667, 0.0715], ["C", 0.5, 0.1667, 0.0715], ["C", 0.6667, 0.5, 0.0715], ["C", 0.8333, 0.8333, 0.0715], ["C", 0.6667, 1.0, 0.0715], ["C", 0.8333, 0.3333, 0.0715], ["C", 0.0, 0.6667, 0.0715], ["C", 0.0, 0.1667, 0.0715], ["Si", 0.1667, 0.5, 0.1147], ["Si", 0.3333, 0.8333, 0.1147], ["Si", 0.1667, 1.0, 0.1147], ["Si", 0.3333, 0.3333, 0.1147], ["Si", 0.5, 0.6667, 0.1147], ["Si", 0.5, 0.1667, 0.1147], ["Si", 0.6667, 0.5, 0.1147], ["Si", 0.8333, 0.8333, 0.1147], ["Si", 0.6667, 1.0, 0.1147], ["Si", 0.8333, 0.3333, 0.1147], ["Si", 0.0, 0.6667, 0.1147], ["Si", 0.0, 0.1667, 0.1147], ["C", 0.1667, 0.6667, 0.129], ["C", 0.3333, 0.0, 0.129], ["C", 0.1667, 0.1667, 0.129], ["C", 0.3333, 0.5, 0.129], ["C", 0.5, 0.8333, 0.129], ["C", 0.5, 0.3333, 0.129], ["C", 0.6667, 0.6667, 0.129], ["C", 0.8333, 0.0, 0.129], ["C", 0.6667, 0.1667, 0.129], ["C", 0.8333, 0.5, 0.129], ["C", 0.0, 0.8333, 0.129], ["C", 0.0, 0.3333, 0.129], ["Si", 0.1667, 0.6667, 0.172], ["Si", 0.3333, 0.0, 0.172], ["Si", 0.1667, 0.1667, 0.172], ["Si", 0.3333, 0.5, 0.172], ["Si", 0.5, 0.8333, 0.172], ["Si", 0.5, 0.3333, 0.172], ["Si", 0.6667, 0.6667, 0.172], ["Si", 0.8333, 0.0, 0.172], ["Si", 0.6667, 0.1667, 0.172], ["Si", 0.8333, 0.5, 0.172], ["Si", 0.0, 0.8333, 0.172], ["Si", 0.0, 0.3333, 0.172], ["C", 1.0, 0.5, 0.1862], ["C", 0.1667, 0.8333, 0.1862], ["C", 0.0, 0.0, 0.1862], ["C", 0.1667, 0.3333, 0.1862], ["C", 0.3333, 0.6667, 0.1862], ["C", 0.3333, 0.1667, 0.1862], ["C", 0.5, 0.5, 0.1862], ["C", 0.6667, 0.8333, 0.1862], ["C", 0.5, 1.0, 0.1862], ["C", 0.6667, 0.3333, 0.1862], ["C", 0.8333, 0.6667, 0.1862], ["C", 0.8333, 0.1667, 0.1862], ["Si", 1.0, 0.5, 0.2293], ["Si", 0.1667, 0.8333, 0.2293], ["Si", 0.0, 0.0, 0.2293], ["Si", 0.1667, 0.3333, 0.2293], ["Si", 0.3333, 0.6667, 0.2293], ["Si", 0.3333, 0.1667, 0.2293], ["Si", 0.5, 0.5, 0.2293], ["Si", 0.6667, 0.8333, 0.2293], ["Si", 0.5, 1.0, 0.2293], ["Si", 0.6667, 0.3333, 0.2293], ["Si", 0.8333, 0.6667, 0.2293], ["Si", 0.8333, 0.1667, 0.2293], ["C", 0.1667, 0.6667, 0.2437], ["C", 0.3333, 0.0, 0.2437], ["C", 0.1667, 0.1667, 0.2437], ["C", 0.3333, 0.5, 0.2437], ["C", 0.5, 0.8333, 0.2437], ["C", 0.5, 0.3333, 0.2437], ["C", 0.6667, 0.6667, 0.2437], ["C", 0.8333, 0.0, 0.2437], ["C", 0.6667, 0.1667, 0.2437], ["C", 0.8333, 0.5, 0.2437], ["C", 0.0, 0.8333, 0.2437], ["C", 0.0, 0.3333, 0.2437], ["H", 0.1667, 0.6667, 0.268], ["H", 0.3333, 0.0, 0.268], ["H", 0.1667, 0.1667, 0.268], ["H", 0.3333, 0.5, 0.268], ["H", 0.5, 0.8333, 0.268], ["H", 0.5, 0.3333, 0.268], ["H", 0.6667, 0.6667, 0.268], ["H", 0.8333, 0.0, 0.268], ["H", 0.6667, 0.1667, 0.268], ["H", 0.8333, 0.5, 0.268], ["H", 0.0, 0.8333, 0.268], ["H", 0.0, 0.3333, 0.268], ["O", 0.9939, 0.5142, 0.9618], ["Hf", 0.5109, 0.0139, 0.8725], ["O", 0.5518, 0.0798, 0.7194], ["Hf", 0.9755, 0.3377, 0.8806], ["N", 0.4706, 0.4786, 0.7188], ["O", 0.672, 0.8461, 0.9617], ["O", 0.0569, 0.9678, 0.7237], ["Hf", 0.1518, 0.9092, 0.7587], ["O", 0.693, 0.0804, 0.7797], ["O", 0.4526, 0.5764, 0.8463], ["Hf", 0.3244, 0.3223, 0.6889], ["O", 0.2681, 0.2296, 0.8332], ["O", 0.973, 0.6698, 0.7091], ["N", 0.5095, 0.0132, 0.9601], ["O", 0.3104, 0.8837, 0.8988], ["O", 0.3064, 0.6235, 0.7178], ["O", 0.6801, 0.5122, 0.9097], ["Hf", 0.9436, 0.0234, 0.8674], ["N", 0.4915, 0.4992, 0.6629], ["Hf", 0.9989, 0.3069, 0.6906], ["Hf", 0.9302, 0.822, 0.6916], ["Hf", 0.198, 0.4805, 0.7512], ["O", 0.9862, 0.9819, 0.6609], ["O", 0.9006, 0.9464, 0.7758], ["O", 0.6649, 0.3531, 0.6625], ["Hf", 0.157, 0.3046, 0.8146], ["N", 0.8361, 0.3625, 0.9066], ["Hf", 0.1323, 0.8303, 0.865], ["Hf", 0.3259, 0.1047, 0.8118], ["O", 0.6589, 0.0229, 0.9073], ["Hf", 0.1563, 0.661, 0.694], ["Hf", 0.8289, 0.002, 0.9367], ["O", 0.8301, 0.1764, 0.6604], ["O", 0.3556, 0.9785, 0.7748], ["O", 0.6814, 0.6327, 0.7946], ["Hf", 0.3246, 0.6433, 0.8653], ["Hf", 0.0045, 0.1065, 0.7484], ["O", 0.5764, 0.8556, 0.7211], ["O", 0.4155, 0.6917, 0.9101], ["O", 0.8254, 0.1695, 0.9625], ["O", 0.8104, 0.8521, 0.8422], ["N", 0.5027, 0.0066, 0.6624], ["Sr", 0.6342, 0.7002, 0.8882], ["O", 0.0173, 0.7113, 0.9007], ["O", 0.1127, 0.0034, 0.8734], ["O", 0.6662, 0.3456, 0.962], ["Hf", 0.5008, 0.6681, 0.6962], ["O", 0.0214, 0.4942, 0.6614], ["O", 0.9017, 0.4072, 0.8442], ["O", 0.1571, 0.2963, 0.7184], ["O", 0.5254, 0.2012, 0.9051], ["O", 0.7264, 0.7155, 0.7053], ["Hf", 0.4263, 0.3274, 0.7563], ["O", 0.1969, 0.8344, 0.9615], ["O", 0.8613, 0.4091, 0.7883], ["N", 0.3367, 0.4413, 0.7799], ["O", 0.3473, 0.1875, 0.961], ["Sr", 0.6818, 0.395, 0.8616], ["O", 0.3479, 0.0095, 0.848], ["O", 0.2159, 0.1421, 0.7677], ["Hf", 0.5013, 0.3537, 0.932], ["O", 0.1699, 0.8343, 0.663], ["Hf", 0.6659, 0.5021, 0.6924], ["O", 0.162, 0.3279, 0.6604], ["O", 0.1664, 0.4897, 0.8968], ["O", 0.6984, 0.4307, 0.7324], ["O", 0.4696, 0.7658, 0.7818], ["Hf", 0.3683, 0.8336, 0.9388], ["Sr", 0.1565, 0.9972, 0.9288], ["O", 0.2109, 0.72, 0.8425], ["O", 0.9898, 0.0128, 0.9628], ["O", 0.0356, 0.2775, 0.7753], ["O", 0.3273, 0.1609, 0.6606], ["Hf", 0.8062, 0.2193, 0.8123], ["O", 0.4996, 0.2757, 0.7919], ["O", 0.9627, 0.1643, 0.9026], ["O", 0.8531, 0.889, 0.9047], ["O", 0.1199, 0.9275, 0.8059], ["O", 0.9698, 0.7142, 0.7697], ["O", 0.1643, 0.3428, 0.9627], ["O", 0.828, 0.6553, 0.6593], ["Hf", 0.6639, 0.02, 0.6908], ["O", 0.3737, 0.1973, 0.717], ["O", 0.8708, 0.1198, 0.7151], ["O", 0.4994, 0.8394, 0.857], ["Hf", 0.2932, 0.4891, 0.9331], ["O", 0.2533, 0.8577, 0.7204], ["Hf", 0.3736, 0.0321, 0.6928], ["Hf", 0.5166, 0.9441, 0.7593], ["Hf", 0.8794, 0.7925, 0.8055], ["O", 0.4787, 0.4975, 0.9616], ["O", 0.1712, 0.4791, 0.8338], ["Hf", 0.6795, 0.1913, 0.9331], ["O", 0.8405, 0.6683, 0.9617], ["O", 0.6471, 0.1627, 0.8423], ["O", 0.3248, 0.6555, 0.9647], ["O", 0.3311, 0.6695, 0.6627], ["O", 0.3674, 0.3871, 0.9076], ["O", 0.649, 0.8429, 0.6625], ["O", 0.1369, 0.5953, 0.7756], ["Hf", 0.8988, 0.519, 0.7481], ["Hf", 0.0406, 0.5699, 0.8168], ["N", 0.955, 0.1864, 0.8382], ["Hf", 0.8836, 0.5589, 0.9296], ["Hf", 0.4953, 0.6189, 0.8021], ["N", 0.0208, 0.458, 0.7209], ["O", 0.9528, 0.6856, 0.8359]]}, "structure_after_r2scan": {"lattice_angstrom": [[9.228, 5.328, 0.0], [-9.228, 5.328, 0.0], [0.0, 0.0, 43.918]], "sites_fractional": [["Si", 0.0022, 0.4969, 0.6245], ["Si", 0.1648, 0.831, 0.6251], ["Si", 0.9959, 0.9953, 0.6241], ["Si", 0.1666, 0.3309, 0.6226], ["Si", 0.3329, 0.6662, 0.6251], ["Si", 0.3318, 0.1624, 0.623], ["Si", 0.4993, 0.4986, 0.6243], ["Si", 0.6627, 0.8329, 0.6247], ["Si", 0.4987, 0.9983, 0.6246], ["Si", 0.6656, 0.334, 0.6256], ["Si", 0.8323, 0.6618, 0.6222], ["Si", 0.8306, 0.1664, 0.623], ["C", 0.1663, 0.6658, 0.6107], ["C", 0.3309, 0.9962, 0.61], ["C", 0.1645, 0.163, 0.6098], ["C", 0.3324, 0.4995, 0.61], ["C", 0.4978, 0.8314, 0.6098], ["C", 0.4987, 0.3313, 0.6099], ["C", 0.6662, 0.6669, 0.6101], ["C", 0.8306, 0.9987, 0.6102], ["C", 0.6649, 0.1672, 0.6102], ["C", 0.8343, 0.496, 0.6098], ["C", 0.9995, 0.8309, 0.6097], ["C", 0.9996, 0.3308, 0.6096], ["Si", 0.1667, 0.6668, 0.5671], ["Si", 0.3327, 0.9989, 0.5668], ["Si", 0.1662, 0.1658, 0.5666], ["Si", 0.3334, 0.5003, 0.5669], ["Si", 0.4994, 0.8328, 0.5669], ["Si", 0.5, 0.333, 0.5669], ["Si", 0.6662, 0.6669, 0.5669], ["Si", 0.8324, 0.9994, 0.5669], ["Si", 0.6661, 0.167, 0.567], ["Si", 0.8336, 0.4987, 0.5668], ["Si", 0.0004, 0.833, 0.5667], ["Si", 0.9997, 0.333, 0.5665], ["C", 0.1667, 0.5, 0.5524], ["C", 0.3333, 0.8333, 0.5524], ["C", 0.1667, 1.0, 0.5524], ["C", 0.3333, 0.3333, 0.5524], ["C", 0.5, 0.6667, 0.5524], ["C", 0.5, 0.1667, 0.5524], ["C", 0.6667, 0.5, 0.5524], ["C", 0.8333, 0.8333, 0.5524], ["C", 0.6667, 1.0, 0.5524], ["C", 0.8333, 0.3333, 0.5524], ["C", 0.0, 0.6667, 0.5524], ["C", 0.0, 0.1667, 0.5524], ["Si", 0.1667, 0.5, 0.5093], ["Si", 0.3333, 0.8333, 0.5093], ["Si", 0.1667, 1.0, 0.5093], ["Si", 0.3333, 0.3333, 0.5093], ["Si", 0.5, 0.6667, 0.5093], ["Si", 0.5, 0.1667, 0.5093], ["Si", 0.6667, 0.5, 0.5093], ["Si", 0.8333, 0.8333, 0.5093], ["Si", 0.6667, 1.0, 0.5093], ["Si", 0.8333, 0.3333, 0.5093], ["Si", 0.0, 0.6667, 0.5093], ["Si", 0.0, 0.1667, 0.5093], ["C", 0.1667, 0.6667, 0.495], ["C", 0.3333, 0.0, 0.495], ["C", 0.1667, 0.1667, 0.495], ["C", 0.3333, 0.5, 0.495], ["C", 0.5, 0.8333, 0.495], ["C", 0.5, 0.3333, 0.495], ["C", 0.6667, 0.6667, 0.495], ["C", 0.8333, 0.0, 0.495], ["C", 0.6667, 0.1667, 0.495], ["C", 0.8333, 0.5, 0.495], ["C", 0.0, 0.8333, 0.495], ["C", 0.0, 0.3333, 0.495], ["Si", 0.1667, 0.6667, 0.452], ["Si", 0.3333, 0.0, 0.452], ["Si", 0.1667, 0.1667, 0.452], ["Si", 0.3333, 0.5, 0.452], ["Si", 0.5, 0.8333, 0.452], ["Si", 0.5, 0.3333, 0.452], ["Si", 0.6667, 0.6667, 0.452], ["Si", 0.8333, 0.0, 0.452], ["Si", 0.6667, 0.1667, 0.452], ["Si", 0.8333, 0.5, 0.452], ["Si", 0.0, 0.8333, 0.452], ["Si", 0.0, 0.3333, 0.452], ["C", 1.0, 0.5, 0.4378], ["C", 0.1667, 0.8333, 0.4378], ["C", 0.0, 0.0, 0.4378], ["C", 0.1667, 0.3333, 0.4378], ["C", 0.3333, 0.6667, 0.4378], ["C", 0.3333, 0.1667, 0.4378], ["C", 0.5, 0.5, 0.4378], ["C", 0.6667, 0.8333, 0.4378], ["C", 0.5, 1.0, 0.4378], ["C", 0.6667, 0.3333, 0.4378], ["C", 0.8333, 0.6667, 0.4378], ["C", 0.8333, 0.1667, 0.4378], ["Si", 1.0, 0.5, 0.3947], ["Si", 0.1667, 0.8333, 0.3947], ["Si", 0.0, 0.0, 0.3947], ["Si", 0.1667, 0.3333, 0.3947], ["Si", 0.3333, 0.6667, 0.3947], ["Si", 0.3333, 0.1667, 0.3947], ["Si", 0.5, 0.5, 0.3947], ["Si", 0.6667, 0.8333, 0.3947], ["Si", 0.5, 1.0, 0.3947], ["Si", 0.6667, 0.3333, 0.3947], ["Si", 0.8333, 0.6667, 0.3947], ["Si", 0.8333, 0.1667, 0.3947], ["C", 0.1667, 0.6667, 0.3803], ["C", 0.3333, 0.0, 0.3803], ["C", 0.1667, 0.1667, 0.3803], ["C", 0.3333, 0.5, 0.3803], ["C", 0.5, 0.8333, 0.3803], ["C", 0.5, 0.3333, 0.3803], ["C", 0.6667, 0.6667, 0.3803], ["C", 0.8333, 0.0, 0.3803], ["C", 0.6667, 0.1667, 0.3803], ["C", 0.8333, 0.5, 0.3803], ["C", 0.0, 0.8333, 0.3803], ["C", 0.0, 0.3333, 0.3803], ["H", 0.1667, 0.6667, 0.3559], ["H", 0.3333, 0.0, 0.3559], ["H", 0.1667, 0.1667, 0.3559], ["H", 0.3333, 0.5, 0.3559], ["H", 0.5, 0.8333, 0.3559], ["H", 0.5, 0.3333, 0.3559], ["H", 0.6667, 0.6667, 0.3559], ["H", 0.8333, 0.0, 0.3559], ["H", 0.6667, 0.1667, 0.3559], ["H", 0.8333, 0.5, 0.3559], ["H", 0.0, 0.8333, 0.3559], ["H", 0.0, 0.3333, 0.3559], ["Si", 0.9998, 0.5027, 0.9991], ["Si", 0.1737, 0.834, 0.9994], ["Si", 0.9999, 0.0024, 0.0003], ["Si", 0.1651, 0.3336, 0.0001], ["Si", 0.3319, 0.664, 0.0027], ["Si", 0.3362, 0.1702, 0.9988], ["Si", 0.4987, 0.5016, 0.9998], ["Si", 0.6663, 0.834, 0.9994], ["Si", 0.5028, 0.0041, 0.999], ["Si", 0.6685, 0.3373, 0.0008], ["Si", 0.836, 0.668, 0.9985], ["Si", 0.8339, 0.169, 0.0007], ["C", 0.1663, 0.6665, 0.0148], ["C", 0.3355, 0.0035, 0.0138], ["C", 0.168, 0.1679, 0.0136], ["C", 0.333, 0.4986, 0.0151], ["C", 0.5002, 0.8344, 0.0141], ["C", 0.5011, 0.336, 0.0139], ["C", 0.6678, 0.6678, 0.013], ["C", 0.8329, 0.0012, 0.0144], ["C", 0.6683, 0.17, 0.0143], ["C", 0.8342, 0.5022, 0.0143], ["C", 0.0039, 0.8355, 0.0127], ["C", 0.9999, 0.3354, 0.0139], ["Si", 0.166, 0.6665, 0.0575], ["Si", 0.3336, 0.0007, 0.0568], ["Si", 0.1671, 0.1667, 0.0569], ["Si", 0.3333, 0.4994, 0.0577], ["Si", 0.5003, 0.8338, 0.0572], ["Si", 0.5001, 0.3337, 0.0571], ["Si", 0.6668, 0.6666, 0.0567], ["Si", 0.8331, 0.0001, 0.0573], ["Si", 0.6667, 0.1672, 0.0573], ["Si", 0.8334, 0.5003, 0.0571], ["Si", 0.001, 0.8336, 0.0566], ["Si", 0.9998, 0.3338, 0.0571], ["C", 0.1667, 0.5, 0.0715], ["C", 0.3333, 0.8333, 0.0715], ["C", 0.1667, 1.0, 0.0715], ["C", 0.3333, 0.3333, 0.0715], ["C", 0.5, 0.6667, 0.0715], ["C", 0.5, 0.1667, 0.0715], ["C", 0.6667, 0.5, 0.0715], ["C", 0.8333, 0.8333, 0.0715], ["C", 0.6667, 1.0, 0.0715], ["C", 0.8333, 0.3333, 0.0715], ["C", 0.0, 0.6667, 0.0715], ["C", 0.0, 0.1667, 0.0715], ["Si", 0.1667, 0.5, 0.1147], ["Si", 0.3333, 0.8333, 0.1147], ["Si", 0.1667, 1.0, 0.1147], ["Si", 0.3333, 0.3333, 0.1147], ["Si", 0.5, 0.6667, 0.1147], ["Si", 0.5, 0.1667, 0.1147], ["Si", 0.6667, 0.5, 0.1147], ["Si", 0.8333, 0.8333, 0.1147], ["Si", 0.6667, 1.0, 0.1147], ["Si", 0.8333, 0.3333, 0.1147], ["Si", 0.0, 0.6667, 0.1147], ["Si", 0.0, 0.1667, 0.1147], ["C", 0.1667, 0.6667, 0.129], ["C", 0.3333, 0.0, 0.129], ["C", 0.1667, 0.1667, 0.129], ["C", 0.3333, 0.5, 0.129], ["C", 0.5, 0.8333, 0.129], ["C", 0.5, 0.3333, 0.129], ["C", 0.6667, 0.6667, 0.129], ["C", 0.8333, 0.0, 0.129], ["C", 0.6667, 0.1667, 0.129], ["C", 0.8333, 0.5, 0.129], ["C", 0.0, 0.8333, 0.129], ["C", 0.0, 0.3333, 0.129], ["Si", 0.1667, 0.6667, 0.172], ["Si", 0.3333, 0.0, 0.172], ["Si", 0.1667, 0.1667, 0.172], ["Si", 0.3333, 0.5, 0.172], ["Si", 0.5, 0.8333, 0.172], ["Si", 0.5, 0.3333, 0.172], ["Si", 0.6667, 0.6667, 0.172], ["Si", 0.8333, 0.0, 0.172], ["Si", 0.6667, 0.1667, 0.172], ["Si", 0.8333, 0.5, 0.172], ["Si", 0.0, 0.8333, 0.172], ["Si", 0.0, 0.3333, 0.172], ["C", 1.0, 0.5, 0.1862], ["C", 0.1667, 0.8333, 0.1862], ["C", 0.0, 0.0, 0.1862], ["C", 0.1667, 0.3333, 0.1862], ["C", 0.3333, 0.6667, 0.1862], ["C", 0.3333, 0.1667, 0.1862], ["C", 0.5, 0.5, 0.1862], ["C", 0.6667, 0.8333, 0.1862], ["C", 0.5, 1.0, 0.1862], ["C", 0.6667, 0.3333, 0.1862], ["C", 0.8333, 0.6667, 0.1862], ["C", 0.8333, 0.1667, 0.1862], ["Si", 1.0, 0.5, 0.2293], ["Si", 0.1667, 0.8333, 0.2293], ["Si", 0.0, 0.0, 0.2293], ["Si", 0.1667, 0.3333, 0.2293], ["Si", 0.3333, 0.6667, 0.2293], ["Si", 0.3333, 0.1667, 0.2293], ["Si", 0.5, 0.5, 0.2293], ["Si", 0.6667, 0.8333, 0.2293], ["Si", 0.5, 1.0, 0.2293], ["Si", 0.6667, 0.3333, 0.2293], ["Si", 0.8333, 0.6667, 0.2293], ["Si", 0.8333, 0.1667, 0.2293], ["C", 0.1667, 0.6667, 0.2437], ["C", 0.3333, 0.0, 0.2437], ["C", 0.1667, 0.1667, 0.2437], ["C", 0.3333, 0.5, 0.2437], ["C", 0.5, 0.8333, 0.2437], ["C", 0.5, 0.3333, 0.2437], ["C", 0.6667, 0.6667, 0.2437], ["C", 0.8333, 0.0, 0.2437], ["C", 0.6667, 0.1667, 0.2437], ["C", 0.8333, 0.5, 0.2437], ["C", 0.0, 0.8333, 0.2437], ["C", 0.0, 0.3333, 0.2437], ["H", 0.1667, 0.6667, 0.268], ["H", 0.3333, 0.0, 0.268], ["H", 0.1667, 0.1667, 0.268], ["H", 0.3333, 0.5, 0.268], ["H", 0.5, 0.8333, 0.268], ["H", 0.5, 0.3333, 0.268], ["H", 0.6667, 0.6667, 0.268], ["H", 0.8333, 0.0, 0.268], ["H", 0.6667, 0.1667, 0.268], ["H", 0.8333, 0.5, 0.268], ["H", 0.0, 0.8333, 0.268], ["H", 0.0, 0.3333, 0.268], ["O", 0.9957, 0.5111, 0.9622], ["Hf", 0.5157, 0.005, 0.8727], ["O", 0.5501, 0.0677, 0.7202], ["Hf", 0.9839, 0.3327, 0.8799], ["N", 0.4733, 0.4766, 0.7195], ["O", 0.6742, 0.8426, 0.962], ["O", 0.0786, 0.9644, 0.7215], ["Hf", 0.1517, 0.8954, 0.76], ["O", 0.6967, 0.0625, 0.7803], ["O", 0.4595, 0.5677, 0.8458], ["Hf", 0.3306, 0.3172, 0.6889], ["O", 0.2767, 0.219, 0.8336], ["O", 0.9681, 0.6562, 0.7109], ["N", 0.5111, 0.0091, 0.9602], ["O", 0.3146, 0.882, 0.899], ["O", 0.3116, 0.6189, 0.718], ["O", 0.6863, 0.5056, 0.9102], ["Hf", 0.9439, 0.012, 0.8669], ["N", 0.498, 0.4974, 0.6635], ["Hf", 0.0026, 0.2972, 0.6909], ["Hf", 0.9413, 0.8179, 0.6905], ["Hf", 0.2174, 0.4677, 0.751], ["O", 0.9851, 0.9791, 0.6611], ["O", 0.9378, 0.9212, 0.7723], ["O", 0.6671, 0.3514, 0.6628], ["Hf", 0.1696, 0.2978, 0.815], ["N", 0.8442, 0.3584, 0.9064], ["Hf", 0.1406, 0.8263, 0.8638], ["Hf", 0.3344, 0.0961, 0.8111], ["O", 0.661, 0.0177, 0.9082], ["Hf", 0.1579, 0.6509, 0.6948], ["Hf", 0.8291, 0.9962, 0.9365], ["O", 0.8307, 0.1719, 0.6611], ["O", 0.3545, 0.9573, 0.7757], ["O", 0.6927, 0.614, 0.7941], ["Hf", 0.3289, 0.6316, 0.8656], ["Hf", 0.0184, 0.0962, 0.7471], ["O", 0.5827, 0.8497, 0.7214], ["O", 0.4196, 0.6868, 0.9105], ["O", 0.8273, 0.165, 0.9626], ["O", 0.8134, 0.8394, 0.841], ["N", 0.5022, 0.0018, 0.6632], ["Sr", 0.6353, 0.6862, 0.8889], ["O", 0.0258, 0.7118, 0.901], ["O", 0.1129, 0.994, 0.8736], ["O", 0.6671, 0.3395, 0.9623], ["Hf", 0.5038, 0.6655, 0.696], ["O", 0.0222, 0.4885, 0.662], ["O", 0.9056, 0.3963, 0.843], ["O", 0.1612, 0.2823, 0.718], ["O", 0.5296, 0.1974, 0.9055], ["O", 0.7365, 0.7149, 0.705], ["Hf", 0.4547, 0.3251, 0.7558], ["O", 0.1998, 0.8315, 0.962], ["O", 0.8737, 0.3915, 0.7866], ["N", 0.3526, 0.4276, 0.7808], ["O", 0.3472, 0.1834, 0.9612], ["Sr", 0.69, 0.389, 0.8614], ["O", 0.3546, 0.0013, 0.8478], ["O", 0.2323, 0.1284, 0.7679], ["Hf", 0.5038, 0.3473, 0.932], ["O", 0.1625, 0.8286, 0.6638], ["Hf", 0.6715, 0.5022, 0.6925], ["O", 0.1668, 0.324, 0.6607], ["O", 0.1699, 0.4834, 0.8981], ["O", 0.6914, 0.4205, 0.7339], ["O", 0.4842, 0.7538, 0.7811], ["Hf", 0.3705, 0.8304, 0.9389], ["Sr", 0.156, 0.9889, 0.9285], ["O", 0.2127, 0.705, 0.8432], ["O", 0.9906, 0.0084, 0.9628], ["O", 0.052, 0.2603, 0.7748], ["O", 0.3273, 0.1548, 0.6609], ["Hf", 0.8112, 0.2062, 0.8124], ["O", 0.5149, 0.2634, 0.7927], ["O", 0.9647, 0.1562, 0.9016], ["O", 0.8506, 0.8809, 0.9045], ["O", 0.1265, 0.9113, 0.8091], ["O", 0.9919, 0.6851, 0.7743], ["O", 0.1665, 0.3404, 0.9631], ["O", 0.8337, 0.6511, 0.6593], ["Hf", 0.6657, 0.0145, 0.691], ["O", 0.3882, 0.1983, 0.7166], ["O", 0.8764, 0.1114, 0.7158], ["O", 0.5029, 0.8296, 0.8578], ["Hf", 0.2988, 0.4866, 0.9339], ["O", 0.2534, 0.8449, 0.7209], ["Hf", 0.3707, 0.0232, 0.6934], ["Hf", 0.52, 0.9311, 0.7594], ["Hf", 0.8881, 0.7745, 0.8067], ["O", 0.4817, 0.4931, 0.962], ["O", 0.1715, 0.46, 0.8372], ["Hf", 0.6845, 0.1891, 0.933], ["O", 0.8446, 0.6649, 0.9616], ["O", 0.656, 0.1525, 0.8432], ["O", 0.3267, 0.6533, 0.965], ["O", 0.3318, 0.6664, 0.663], ["O", 0.3755, 0.3882, 0.9077], ["O", 0.6499, 0.8399, 0.6626], ["O", 0.1655, 0.5718, 0.7791], ["Hf", 0.8967, 0.5008, 0.7477], ["Hf", 0.0464, 0.5604, 0.8156], ["N", 0.9607, 0.1734, 0.8369], ["Hf", 0.891, 0.5576, 0.9292], ["Hf", 0.5095, 0.6086, 0.8019], ["N", 0.0286, 0.449, 0.7219], ["O", 0.9531, 0.6698, 0.8372]]}, "definitions": "The barrier for holes is the channel's valence edge less the insulator's, and that for electrons is the insulator's conduction edge less the channel's. By our own rule, the glass's valence edge passes over one filled level for every 20 anions, which in oxides usually puts it 0.2 to 0.7 eV under the highest, and with nitrogen can put it further. Its conduction edge passes over up to as many empty levels that are spread over fewer than ten atoms.", "run_times": ["r²SCAN and HSE06 on the channel's crystal (8 atoms): 8 s on 16 vCPUs (Intel Xeon).", "melt, quench and vibrations of the glass with PET-MAD, 6 runs (101 atoms): 3,575 to 3,692 s each on 4 vCPUs (AMD EPYC).", "r²SCAN relaxation of the glass in the DFT code, 6 runs (101 atoms): 196 to 659 s each on 16 vCPUs (AMD EPYC, Intel Xeon).", "levels of the glass in the DFT code, once with HSE06 and twice with dielectric-dependent PBE0, 6 runs (101 atoms): 480 to 1,556 s each on 16 vCPUs (AMD EPYC, Intel Xeon).", "melt and quench of the insulator on the channel with PET-MAD, 10 runs (275 atoms): 1,076 to 1,880 s each on 16 vCPUs (AMD EPYC).", "r²SCAN relaxation of the stack in the DFT code, 10 runs (371 atoms): 205 to 982 s each on 16 vCPUs (AMD EPYC, Intel Xeon)."]}